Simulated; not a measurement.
{"formula": "YFePt6", "space_group": "P4/mmm", "property": "electric field gradients and quadrupole couplings", "method": {"name": "r²SCAN", "program": "dft", "known_error": "These runs use the DFT code's usual PAW data, as the ground state did."}, "notes": ["The gradients are for atoms at rest. Vzz is the tensor's principal value of largest size. A site's number counts its element's sites in the structure's order.", "Spin–orbit coupling is left out, which can move the gradients at and beside Pt. In our tests it moved some heavy elements' by next to nothing, and Bi's in Bi₂Se₃ by over half.", "The gradients are those of the magnetic state, whose order, uneven filling of the orbitals or slight distortion can give a site a gradient or an asymmetry that the structure's symmetry forbids. Where it makes a site's atoms differ, the largest is given.", "The remaining notes are on the crystal's structure and ground state.", "r²SCAN puts the magnetic metals Cr, Fe and Co too low in energy beside many of their compounds, so one that has been made can seem unstable, most of all where that element is among its competing phases.", "r²SCAN can give a metal moments that are too large, or that the real one lacks, and can choose the wrong order."], "caution": "Some of these results are doubtful; see the notes after them.", "values": {"sites": {"Y": {"Vzz_1e21_V_per_m2": 0.0}, "Fe": {"Vzz_1e21_V_per_m2": -1.23, "asymmetry": 0.0}, "Pt1": {"Vzz_1e21_V_per_m2": -17.3, "asymmetry": 0.0, "Vzz_axis": "along c"}, "Pt2": {"Vzz_1e21_V_per_m2": -2.67, "asymmetry": 0.0, "Vzz_axis": "along c"}, "Pt3": {"Vzz_1e21_V_per_m2": -5.87, "asymmetry": 0.11, "Vzz_axis": "at right angles to c"}}}, "structure": {"cell": {"a": 4.007, "c": 7.956}, "sites": [["Y", "1a", 0, 0, 0], ["Fe", "1b", 0, 0, 0.5], ["Pt", "1c", 0.5, 0.5, 0], ["Pt", "1d", 0.5, 0.5, 0.5], ["Pt", "4i", 0, 0.5, 0.2678]], "relaxed_in": "r²SCAN", "starting_structure": "a calculated one from the Alexandria database"}, "ground_state": {"method": "r²SCAN", "program": "dft", "energy_above_hull_meV_per_atom": 20, "magnetic_order": "ferromagnetic"}, "notes_on_the_results": {"notes": ["By Löwdin's projections in the DFT code, Pt1's d orbitals hold 9.02 electrons, and dxy + dx²−y² − (dxz + dyz)/2 − dz² is +0.06, with z along the axis of Vzz; Pt2's d orbitals hold 8.97 electrons, and dxy + dx²−y² − (dxz + dyz)/2 − dz² is +0.06, with z along the axis of Vzz; Pt3's d orbitals hold 9.00 electrons, and dxy + dx²−y² − (dxz + dyz)/2 − dz² is +0.07, with z along the axis of Vzz. These counts move charge from anions to cations, so they compare only between sites with like neighbours, and to about 0.03 electron. A positive imbalance makes Vzz more positive, but uneven p orbitals, which aren't counted, often outweigh it.", "At Y, Vzz is under 0.005 in size, and is counted as zero.", "The gradient at Pt1, Pt2 and Pt3 is what is left of large parts that cancel.", "At Fe, a coarser mesh of k-points may change the gradient by up to a quarter, or by 0.04 × 10²¹ V/m² where it is small.", "We haven't compared a gradient at Pt1, Pt2 and Pt3 with measurement, so the known error doesn't cover it."]}, "run_times": {"this_property": ["r²SCAN single point with electric field gradients (8 atoms, 3,150 k-points, spin-polarised): 82 s on 16 vCPUs (Intel Xeon).", "r²SCAN single point with electric field gradients on a coarser k-mesh as a check (8 atoms, 1,440 k-points, spin-polarised): 82 s on 4 vCPUs (Intel Xeon).", "r²SCAN single point (8 atoms, 648 k-points, spin-polarised): 74 s on 4 vCPUs (AMD EPYC).", "Together these used 32 vCPU-minutes."]}}